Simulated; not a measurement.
{"formula": "NpOs2Si2", "space_group": "I4/mmm", "property": "magnetic ground state among collinear orders", "method": {"name": "r²SCAN", "program": "dft", "known_error": "On compounds of Ce, Yb and the actinides in our tests, it told rightly whether a magnet has a net moment or is an antiferromagnet in 29 of 41, and gave moments to 30 of 43 that have no magnetic order."}, "notes": ["The moments are spins alone, and a site's is that within a sphere whose radius is about 0.4 of its atom's shortest bond.", "The values with spin–orbit coupling rest on a further run, with no atom moved and the spins started along c. All the others leave it out.", "The polarisation is averaged over about 0.1 eV.", "A partly filled 5f shell has several states in r²SCAN, and a calculation can end in one that is up to 0.1 eV per atom above the lowest, with another gap and another ranking of the magnetic orders. In our tests, r²SCAN's volumes for metals with moments on uranium, plutonium or americium ran from 6% too small to 15% too large.", "The moments on neptunium are the spins alone, without the orbital moment, which opposes the spin and is usually as large or larger. The real moments on neptunium, and their order, may be quite different, and in many such metals they vanish.", "DFT can miss strong correlation in the 5f bands of neptunium, so the real states at the Fermi level may be quite different.", "r²SCAN can give a metal moments that are too large, or that the real one lacks, and can choose the wrong order."], "caution": "Some of these results are doubtful; see the notes after them.", "values": {"magnetic_order": "ferromagnetic", "kind_of_order_is_decided_in_this_method": false, "net_moment_μB_per_formula_unit": 3.71, "magnetisation_T": 0.51, "site_moments_μB": {"Np": 3.59, "Os": -0.09}, "spin_polarisation_at_fermi_level_percent": 7, "with_spin_orbit": {"sizes_of_spin_moments_μB": {"Np": 3.39}, "net_spin_moment_μB_per_formula_unit": 3.49}, "without_it_on_the_same_k_points": {"sizes_of_spin_moments_μB": {"Np": 3.6}, "net_spin_moment_μB_per_formula_unit": 3.74}, "list_of_orders_from_another_structure_or_filling": [{"order": "spins opposed in all of the Np–Np pairs at 4.19 Å and half at 5.65 Å", "energy_meV_per_magnetic_atom": -93}, {"order": "parallel spins", "energy_meV_per_magnetic_atom": 0}, {"order": "spins opposed in half of the Np–Np pairs at 4.19 Å and half at 5.65 Å", "energy_meV_per_magnetic_atom": 5.2}, {"order": "spins opposed in none of the Np–Np pairs at 4.19 Å and all at 5.65 Å", "energy_meV_per_magnetic_atom": 56}]}, "structure": {"cell": {"a": 4.183, "c": 9.662}, "sites": [["Np", "2a", 0, 0, 0], ["Os", "4d", 0, 0.5, 0.25], ["Si", "4e", 0, 0, 0.3699]], "relaxed_in": "r²SCAN", "starting_structure": "a calculated one from the Materials Project"}, "ground_state": {"method": "r²SCAN", "program": "dft", "energy_above_hull_meV_per_atom": 0}, "notes_on_the_results": {"notes": ["Opposed spins lay about as low or lower in the rougher runs, and that order may not have been relaxed in the structure by which parallel spins then gained, so the kind of order isn't decided.", "By their coarse meshes of k-points, the list's energies can be several meV off.", "This is the lowest state found from four collinear starts. The list's distances and energies, per Np, are from rougher runs with fewer k-points, on the structure to which parallel spins first relaxed. With the two compared states relaxed and with the full k-points, the best other state lies 22 meV per Np higher.", "Parallel spins gain 115 meV per Np in another structure, to which an opposed order led. Much of that gain may come from another filling of the f orbitals, and not from the atoms' moves.", "Another order, which lay 5.2 meV per Np above parallel spins in the rougher runs, has no final run on this state's structure. So their lead may be smaller.", "The list is from before parallel spins gained 115 meV per Np, so its differences hold much of that gain, and aren't couplings of the spins."]}}